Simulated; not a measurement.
{"formula": "CaNi4P2", "space_group": "P4_2/mnm", "property": "optical response and colour of a metal", "method": {"name": "r²SCAN", "program": "dft", "known_error": "In our tests on 21 metals, its reflectance near 633 nm missed the measured one by 4 percentage points in the median, but by 19 to 28 in copper, TiN and AuAl₂, and in an earlier test by 38 in VN."}, "notes": ["The spectrum is that of independent particles, without local fields or spin–orbit coupling. The free electrons' damping isn't calculated, but taken as 0.1 eV. The transitions between bands are smeared by 0.1 eV, and their lifetimes, which would smooth peaks and dips, are left out.", "A reflectance is a flat surface's at normal incidence, and the colour is that of its mirror reflection in daylight. They and ε are means over polarisations. The film is free-standing and has that mean ε, and the sunlight is AM1.5G. The sphere is far smaller than the wavelength, and a value for a range is a mean over photon energy.", "The lowest plasmon is taken as the first energy at which ε₁ rises through zero with an ε₂ under 2, or under 5 if that zero is sharp. The strongest peak of energy loss can lie far higher. Over 8 eV ε₁ often grazes zero, so the plasmon can be many eV wide, and another zero could have counted. Its energy hasn't been tested against measurement."], "structure": {"cell": {"a": 7.124, "c": 3.51}, "sites": [["Ca", "2a", 0, 0, 0], ["Ni", "8i", 0.1656, 0.5813, 0], ["P", "4f", 0.2759, 0.2759, 0]], "relaxed_in": "r²SCAN", "starting_structure": "a calculated one, made by putting other elements into a structure from the Materials Project or the Crystallography Open Database and relaxing it with the learned potential PET-OMat"}, "values": {"unscreened_plasma_energy_of_free_electrons_eV": 3.34, "least_unscreened_plasma_energy_over_polarisations_eV": 3.07, "polarisation_of_plasmon_and_onset": "along c", "lowest_plasmon_eV": 17.57, "interband_onset_eV": null, "reflectance_percent": {"450 nm": 46, "550 nm": 51, "633 nm": 55, "650 nm": 56}, "permittivity_at_633_nm": {"ε1": -4.2, "ε2": 14}, "interband_ε2": {"0.5 eV": 105, "0.75 eV": 47, "1 eV": 39, "1.25 eV": 28, "1.5 eV": 19, "2 eV": 14, "3 eV": 8.6, "5 eV": 6.1}, "plasmonic_quality_−ε1/ε2_at_633_nm": 0.3, "colour_CIELAB": {"L*": 77, "a*": 0, "b*": 5, "C*": 5}, "sunlight_absorbed_by_an_opaque_piece_percent": 41, "daylight_through_a_10_nm_film_percent": 33, "width_of_hyperbolic_range_eV": 0.0, "absorption_of_a_small_sphere_in_water_um2_per_um3": {"400 to 700 nm": 23, "700 to 1350 nm": 5.9}, "mean_interband_ε2_from_800_to_2500_nm": 42}, "ground_state": {"method": "r²SCAN", "program": "dft", "energy_above_hull_meV_per_atom": 17, "magnetic_order": "none"}, "notes_on_the_results": {"notes": ["The free electrons' plasma energy is 3.34 eV (3.1 across c and 3.8 along c). The plasmon is given for light polarised along c, where the crystal conducts best. That polarisation's ε₁ first rises through zero at 3.44 eV, but with an ε₂ of 8.3 that is too damped to count as a plasmon. The lowest zero that is sharp, or has little loss, is the plasmon at 17.57 eV.", "For light polarised along c, the ε₂ of the transitions between bands is already over 1 at 0.3 eV, the lowest energy that is looked at, so no onset is given. A clear window, in which it stays under 1 just above the plasmon, is looked for only where the plasmon lies under 5 eV.", "Between 0.5 and 5 eV, a small sphere of it in water absorbs with its most prominent peak at 3.94 eV, where its cross-section for each volume is 52 μm² per μm³ and ε is 0.04 + 5.7i for the polarisation that absorbs most. The sphere's plasmon needs ε₁ near −3.5 and a small ε₂.", "From 3.94 eV to 4.11 eV, ε₁ is negative for one polarisation and positive for another, and that is the widest of several such stretches. But to count as hyperbolic it has to be larger in size than ε₂ in both, and no such range is 0.05 eV wide. Within that stretch it comes nearest at 3.99 eV, where ε is 0.34 + 5.4i across c and −0.35 + 6.8i along c."]}, "run_times": {"this_property": ["r²SCAN single point with independent-particle optics (14 atoms, 350 k-points, 175-point k-mesh for the optics, 201 bands, k·p interpolation between the k-points): 2.2 min on 4 vCPUs (AMD EPYC)."]}}